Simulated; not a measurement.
{"formula": "CrN2", "space_group": "P-6m2", "property": "lattice thermal conductivity", "of": {"temperature_K": 300}, "method": {"name": "the phonons' Boltzmann equation with three-phonon, four-phonon and isotope scattering, and wave-like tunnelling between branches, on forces from r²SCAN", "program": "The DFT code, phono3py 4.13 and FourPhonon 1.3, with our own scripts for the force constants", "known_error": "In our test of r²SCAN near 300 K on 44 crystals that are bonded in three dimensions, it lay typically 13% above single crystals' measured values and 50% above polycrystals', and one in ten was off by a factor of 2."}, "notes": ["The conductivity is a mean over directions, for the perfect lattice as it is at 0 K, whether or not that survives to this temperature.", "The force constants were fitted to the forces in 96 randomly displaced supercells, with Born charges found by perturbation theory with r²SCAN.", "The strongest bonds set the cubic forces' share, which says little of a loosely held atom.", "The carriers' medians are weighted by the heat that each mode carries, and that of the free path needn't be the product of the other two. These medians follow whichever modes still carry the heat, so more scattering can raise them.", "Branches are counted from the lowest at each wavevector.", "The phonons' mesh has 5,415 wavevectors, and a listed mode's share of the heat is that of all its equivalent wavevectors together. The modes nearest Γ also stand for the longer waves that the mesh misses, so their shares, and those of the lowest frequencies, depend on the mesh.", "The grains' walls are taken to scatter every phonon. The values by axis within one grain include tunnelling.", "Wavevectors q are in the reciprocal axes of the conventional cell."], "caution": "The crystal's structure or ground state is in some doubt; see the notes after the results.", "structure": {"cell": {"a": 2.707, "c": 3.678}, "sites": [["Cr", "1a", 0, 0, 0], ["N", "2h", "1/3", "2/3", 0.3169]], "relaxed_in": "r²SCAN", "starting_structure": "a calculated one from the Alexandria database"}, "values": {"conductivity_W_per_m_K": 200, "conductivity_by_axis_W_per_m_K": {"a": 180, "b": 180, "c": 240}, "isotopically_pure_conductivity_W_per_m_K": 220, "conductivity_in_100_nm_grains_W_per_m_K": 75, "conductivity_by_axis_within_one_100_nm_grain_W_per_m_K": {"a": 71, "b": 71, "c": 84}, "frequency_below_which_heat_is_carried_in_100_nm_grains_cm-1": {"50%": 287, "90%": 448}, "percent_of_heat_by_the_lowest_three_branches_in_100_nm_grains": 91, "lattice_thermal_diffusivity_mm2_per_s": 71, "isochoric_heat_capacity_MJ_per_m3_K": 2.87, "heat_carriers": {"median_free_path_nm": 170, "median_speed_km_per_s": 6.2, "median_lifetime_ps": 24, "percent_of_heat_capacity_that_carries_half_the_heat": 3.3}, "frequency_below_which_heat_is_carried_cm-1": {"50%": 210, "90%": 374}, "percent_of_heat_by_frequency_cm-1": {"0 to 100": 21, "100 to 150": 14, "150 to 200": 11, "200 to 250": 14, "250 to 300": 15, "300 to 350": 11, "350 to 400": 7, "400 to 450": 3, "over 450": 4}, "percent_of_heat_by_branch": {"1": 28, "2": 34, "3": 33, "4": 1, "5": 1, "6": 1, "7 to 9": 0}, "modes_that_carry_the_most_heat": [{"branch": 3, "at": "q = (1/19, 0, 0)", "equivalent_wavevectors": 6, "frequency_cm-1": 75, "speed_km_per_s": 10.0, "lifetime_ps": 270, "percent_of_heat": 5.0}, {"branch": 3, "at": "q = (0, 0, 1/15)", "equivalent_wavevectors": 2, "frequency_cm-1": 89, "speed_km_per_s": 15, "lifetime_ps": 380, "percent_of_heat": 4.1}, {"branch": 3, "at": "q = (1/19, 0, 1/15)", "equivalent_wavevectors": 12, "frequency_cm-1": 111, "speed_km_per_s": 12, "lifetime_ps": 79, "percent_of_heat": 3.6}, {"branch": 2, "at": "q = (1/19, 0, 1/15)", "equivalent_wavevectors": 12, "frequency_cm-1": 72, "speed_km_per_s": 7.5, "lifetime_ps": 190, "percent_of_heat": 3.2}, {"branch": 2, "at": "q = (1/19, 0, 0)", "equivalent_wavevectors": 6, "frequency_cm-1": 50, "speed_km_per_s": 6.7, "lifetime_ps": 220, "percent_of_heat": 1.8}, {"branch": 3, "at": "q = (1/19, 0, 2/15)", "equivalent_wavevectors": 12, "frequency_cm-1": 186, "speed_km_per_s": 13, "lifetime_ps": 32, "percent_of_heat": 1.3}, {"branch": 1, "at": "q = (1/19, 0, 1/15)", "equivalent_wavevectors": 12, "frequency_cm-1": 60, "speed_km_per_s": 6.2, "lifetime_ps": 110, "percent_of_heat": 1.3}, {"branch": 2, "at": "q = (1/19, 1/19, 1/15)", "equivalent_wavevectors": 12, "frequency_cm-1": 105, "speed_km_per_s": 7.3, "lifetime_ps": 89, "percent_of_heat": 1.2}], "heat_capacity_weighted_anharmonic_linewidth_percent_of_frequency": 0.19, "cubic_forces_at_classical_thermal_displacements_percent_of_harmonic": 10, "four_phonon_percent_of_heat_carrying_phonons_scattering": 1, "tunnelling_percent_of_conductivity": 0}, "ground_state": {"method": "r²SCAN", "program": "dft", "energy_above_hull_meV_per_atom": 254, "magnetic_order": "none"}, "notes_on_the_results": {"notes": ["The conductivity would be 1% higher without four-phonon scattering, and 4% lower in the relaxation-time approximation.", "Our own correction for the longest sound waves, which phono3py's mesh samples poorly, gives 9% of the conductivity.", "By the fitted force constants, the lowest optical mode at Γ is 628 cm⁻¹, moving the atoms mostly perpendicular to c, with 65% of its kinetic energy on N and 35% on Cr; and the lowest mode of the waves that double the cell, at A, is 226 cm⁻¹, moving the atoms mostly perpendicular to c, with 81% of its kinetic energy on Cr and 19% on N. A mode can be low because its atoms are heavy, so these shares needn't show which atom is held most loosely.", "A separate calculation of its harmonic spectrum, by frozen waves, found no imaginary mode at its own wavevectors.", "The remaining notes are on the crystal's structure and ground state.", "Another structure of this formula, one built by analogy in space group P6_3/mmc, lies 18 meV per atom below the crystal.", "At its size, the gap in r²SCAN is typically 20 to 40% too narrow, by our tests, and can be under half the real one."]}, "run_times": {"this_property": ["Drawing of randomly displaced supercells: 1 s on 4 vCPUs (Intel Xeon).", "r²SCAN single point, 96 runs: from 7 s (18 atoms, 36 k-points) to 24 s (30 atoms, 36 k-points) on 4 vCPUs (AMD EPYC), summing to 23 min.", "r²SCAN single point, 4 runs (30 atoms): from 10 s (60 k-points) to 10 s (4×4×4 k-mesh) on 16 vCPUs (AMD EPYC), summing to 40 s.", "r²SCAN DFPT permittivity and Born charges with their ground state (3 atoms, 1,296 k-points, further k-points of its own for the field's response): 17 s on 4 vCPUs (AMD EPYC).", "phono3py and FourPhonon, phonon Boltzmann transport with three-phonon scattering and randomly sampled four-phonon processes, after a fit of force constants to given forces (3 atoms, 5,415 three-phonon q-points): 3.3 min on 16 vCPUs (Intel Xeon).", "Together these used 2.6 vCPU-hours."]}}